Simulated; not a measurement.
{"material": "TiN(001) on NbB(010) (CrB structure)", "family": "metal films on borides", "design": {"metal": "TiN(001)", "substrate": "NbB(010)"}, "interface": "TiN(001) on NbB(010) (CrB structure)", "metal_structure": "rock salt", "model": "A clean film on a clean face, at 0 K. It is strained to a common cell with at least six of its atoms to a layer, and never to a smaller one or a multiple of that, even where the two lattices match, so it usually meets the face at many different sites. The work of adhesion is the work to part them, or twice the metal's surface energy if that is less. The contact angle follows from it by the Young–Dupré equation.", "method": "r²SCAN+rVV10 with PAW at 450 eV, in the DFT code. The learned potential PET-MAD searched for the face's reconstruction and the film's placing, and DFT relaxed the lowest that it found, with the ceramic's lower half held and the film's outer layers rigid. There is no dipole correction. Each material's crystal and surface energy, and an insulator's band edges, were calculated once beforehand, and aren't among this design's timed runs.", "check_against_measurements": {"summary": "The work of adhesion was compared with published wetting, mostly read at second hand (Samsonov 1973, Passerone 2006 and 2007, and others). Nearly all is of liquid drops, whose works were divided by 0.78, the median ratio of the liquids' measured tensions to the calculated surface energies. On 18 pairs, changes were 1.21 J/m² off, against 1.36 for predicting none. All 18 were calculated to wet fully, though 13 were measured at over 90°, perhaps on oxidised faces. Each value is then twice the metal's surface energy, whatever the substrate. With one disputed pair, Cu on TiB₂, the method is no better than predicting no change. The height is unchecked. Those pairs are all on TiB₂, ZrB₂ and HfB₂, so the other borides are unchecked, as are films of Sb, Bi and compounds.", "properties": {"work of adhesion": {"bar": "missed, with an error in a change of 1.21 J/m² where at most 0.45 was allowed, and 55% of signs right where 80% were needed", "least_change_taken_as_resolved": "1.3 J/m²"}}}, "warnings": ["The film is perfectly ordered, and none of its elements is let gather at a face. Its contact angle is only formal."], "work_of_adhesion_J_per_m2": 2.65, "work_to_part_J_per_m2": 2.65, "work_to_part_before_sides_relax_J_per_m2": 3.01, "work_to_part_by_PET_MAD_J_per_m2": 1.9, "given_back_as_sides_relax_J_per_m2": {"film": 0.22, "ceramic": 0.14}, "contact_angle_degrees": 61, "metal_surface_energy_J_per_m2": 1.78, "ceramic_surface_energy_mean_of_both_faces_J_per_m2": 3.72, "first_layer_above_highest_ceramic_atom_angstrom": 2.23, "first_layer_to_nearest_ceramic_atom": {"N–Nb": {"least_angstrom": 2.27, "mean_angstrom": 2.56, "film_atoms": 9, "film_atoms_near_the_least": 5, "near_means_within_angstrom": 0.35}, "N–B": {"least_angstrom": 3.16, "mean_angstrom": 3.29, "film_atoms": 9, "film_atoms_near_the_least": 9, "near_means_within_angstrom": 0.35}, "Ti–Nb": {"least_angstrom": 2.6, "mean_angstrom": 2.78, "film_atoms": 9, "film_atoms_near_the_least": 8, "near_means_within_angstrom": 0.35}, "Ti–B": {"least_angstrom": 3.22, "mean_angstrom": 3.38, "film_atoms": 9, "film_atoms_near_the_least": 9, "near_means_within_angstrom": 0.35}}, "in_the_top_angstrom_of_a_cell_of_the_bare_face": "1 Nb and 1 B", "area_angstrom2": 83.3, "film_principal_strains": [0.0392, -0.0019], "angle_as_laid_between_film_shortest_in_plane_bond_and_face_shortest_repeat_degrees": 0.0, "k_mesh": [3, 3, 1], "crystals": ["NbB is indexed in Cmcm, with a = 3.293 Å, b = 8.729 Å, c = 3.163 Å, as DFT relaxed it. It started from the Crystallography Open Database's entry 1511254, which PET-MAD relaxed first."], "structure_relaxed_by_PET_MAD": {"cell_angstrom": [[-6.586, 6.326, 0.0], [-6.586, -6.326, 0.0], [0.0, 0.0, 26.504]], "elements": ["Nb", "Nb", "Nb", "Nb", "Nb", "Nb", "Nb", "Nb", "B", "B", "B", "B", "B", "B", "B", "B", "B", "B", "B", "B", "B", "B", "B", "B", "Nb", "Nb", "Nb", "Nb", "Nb", "Nb", "Nb", "Nb", "Nb", "Nb", "Nb", "Nb", "Nb", "Nb", "Nb", "Nb", "B", "B", "B", "B", "B", "B", "B", "B", "B", "B", "B", "B", "B", "B", "B", "B", "Nb", "Nb", "Nb", "Nb", "Nb", "Nb", "Nb", "Nb", "Ti", "Ti", "Ti", "Ti", "Ti", "Ti", "Ti", "Ti", "Ti", "N", "N", "N", "N", "N", "N", "N", "N", "N", "Ti", "Ti", "Ti", "Ti", "Ti", "Ti", "Ti", "Ti", "Ti", "N", "N", "N", "N", "N", "N", "N", "N", "N", "Ti", "Ti", "Ti", "Ti", "Ti", "Ti", "Ti", "Ti", "Ti", "N", "N", "N", "N", "N", "N", "N", "N", "N", "Ti", "Ti", "Ti", "Ti", "Ti", "Ti", "Ti", "Ti", "Ti", "N", "N", "N", "N", "N", "N", "N", "N", "N"], "positions_angstrom": [[-3.293, -0.792, 5.5], [-6.586, -0.792, 5.5], [-6.586, -3.955, 5.5], [-3.293, 2.371, 5.5], [-6.586, 2.371, 5.5], [-9.879, 2.371, 5.5], [-9.879, -0.792, 5.5], [-6.586, 5.534, 5.5], [-4.94, -2.373, 6.255], [-8.233, -2.373, 6.255], [-1.647, 0.79, 6.255], [-4.94, 0.79, 6.255], [-8.233, 0.79, 6.255], [-11.526, 0.79, 6.255], [-4.94, 3.953, 6.255], [-8.233, 3.953, 6.255], [-4.939, -0.791, 7.205], [-8.232, -0.791, 7.205], [-8.232, -3.954, 7.205], [-4.939, 2.372, 7.205], [-8.232, 2.372, 7.205], [-4.939, -3.954, 7.205], [-11.526, -0.791, 7.205], [-1.646, -0.791, 7.205], [-3.293, -2.372, 7.985], [-6.586, -2.372, 7.985], [-6.586, -5.535, 7.985], [-3.293, 0.791, 7.985], [-6.586, 0.791, 7.985], [-9.879, 0.791, 7.985], [-9.879, -2.372, 7.985], [-6.586, 3.954, 7.985], [-4.943, -0.789, 9.818], [-8.241, -0.79, 9.842], [-8.229, -3.946, 9.832], [-4.943, 2.38, 9.831], [-8.229, 2.367, 9.832], [-4.943, -3.96, 9.831], [-11.518, -0.79, 9.848], [-1.639, -0.789, 9.808], [-3.285, -2.383, 10.571], [-6.588, -2.371, 10.622], [-6.589, -5.537, 10.627], [-3.285, 0.804, 10.572], [-6.589, 0.792, 10.623], [-9.879, 0.79, 10.657], [-9.878, -2.37, 10.658], [-6.591, 3.957, 10.626], [-3.28, -0.789, 11.491], [-6.606, -0.792, 11.548], [-6.588, -3.955, 11.555], [-3.292, 2.368, 11.553], [-6.59, 2.373, 11.555], [-9.879, 2.375, 11.553], [-9.88, -0.792, 11.6], [-6.576, 5.534, 11.547], [-4.875, -2.247, 12.348], [-8.165, -2.425, 12.441], [-1.715, 0.69, 12.379], [-4.877, 0.665, 12.349], [-8.17, 0.843, 12.439], [-11.58, 0.863, 12.442], [-4.996, 3.882, 12.44], [-8.304, 4.052, 12.381], [-7.491, -0.787, 14.731], [-5.459, 1.399, 14.806], [-9.799, -2.936, 14.772], [-5.467, -2.979, 14.804], [-3.215, -0.789, 14.67], [-7.516, -4.935, 14.786], [-9.798, 1.366, 14.769], [-7.508, 3.354, 14.786], [-11.996, -0.788, 14.77], [-7.625, 1.289, 14.634], [-5.366, 3.461, 14.636], [-9.783, -0.786, 14.844], [-5.343, -0.785, 14.445], [-3.194, 1.289, 14.561], [-7.626, -2.864, 14.634], [-3.195, -2.861, 14.556], [-1.064, -0.786, 14.486], [-5.368, -5.038, 14.637], [-9.771, -0.787, 16.807], [-7.601, 1.306, 16.785], [-5.39, 3.443, 16.789], [-7.601, -2.881, 16.785], [-5.369, -0.788, 16.769], [-3.194, 1.294, 16.772], [-5.389, -5.018, 16.79], [-3.194, -2.87, 16.77], [-1.04, -0.788, 16.758], [-7.573, -0.788, 16.788], [-5.386, 1.318, 16.804], [-9.783, -2.908, 16.797], [-5.387, -2.895, 16.803], [-3.201, -0.789, 16.736], [-7.594, -5.009, 16.799], [-9.783, 1.332, 16.796], [-7.593, 3.431, 16.798], [-11.986, -0.788, 16.803], [-7.587, -0.787, 18.892], [-5.391, 1.321, 18.892], [-9.782, -2.896, 18.892], [-5.391, -2.896, 18.892], [-3.196, -0.787, 18.892], [-7.587, -5.004, 18.892], [-9.782, 1.321, 18.892], [-7.587, 3.43, 18.892], [-11.977, -0.787, 18.892], [-7.587, 1.321, 18.892], [-5.391, 3.43, 18.892], [-9.782, -0.787, 18.892], [-5.391, -0.787, 18.892], [-3.196, 1.321, 18.892], [-7.587, -2.896, 18.892], [-3.196, -2.896, 18.892], [-1.0, -0.787, 18.892], [-5.391, -5.004, 18.892], [-9.782, -0.787, 21.004], [-7.587, 1.321, 21.004], [-5.391, 3.43, 21.004], [-7.587, -2.896, 21.004], [-5.391, -0.787, 21.004], [-3.196, 1.321, 21.004], [-5.391, -5.004, 21.004], [-3.196, -2.896, 21.004], [-1.0, -0.787, 21.004], [-7.587, -0.787, 21.004], [-5.391, 1.321, 21.004], [-9.782, -2.896, 21.004], [-5.391, -2.896, 21.004], [-3.196, -0.787, 21.004], [-7.587, -5.004, 21.004], [-9.782, 1.321, 21.004], [-7.587, 3.43, 21.004], [-11.977, -0.787, 21.004]]}, "structure_relaxed_by_DFT": {"cell_angstrom": [[-6.586, 6.326, 0.0], [-6.586, -6.326, 0.0], [0.0, 0.0, 26.504]], "elements": ["Nb", "Nb", "Nb", "Nb", "Nb", "Nb", "Nb", "Nb", "B", "B", "B", "B", "B", "B", "B", "B", "B", "B", "B", "B", "B", "B", "B", "B", "Nb", "Nb", "Nb", "Nb", "Nb", "Nb", "Nb", "Nb", "Nb", "Nb", "Nb", "Nb", "Nb", "Nb", "Nb", "Nb", "B", "B", "B", "B", "B", "B", "B", "B", "B", "B", "B", "B", "B", "B", "B", "B", "Nb", "Nb", "Nb", "Nb", "Nb", "Nb", "Nb", "Nb", "Ti", "Ti", "Ti", "Ti", "Ti", "Ti", "Ti", "Ti", "Ti", "N", "N", "N", "N", "N", "N", "N", "N", "N", "Ti", "Ti", "Ti", "Ti", "Ti", "Ti", "Ti", "Ti", "Ti", "N", "N", "N", "N", "N", "N", "N", "N", "N", "Ti", "Ti", "Ti", "Ti", "Ti", "Ti", "Ti", "Ti", "Ti", "N", "N", "N", "N", "N", "N", "N", "N", "N", "Ti", "Ti", "Ti", "Ti", "Ti", "Ti", "Ti", "Ti", "Ti", "N", "N", "N", "N", "N", "N", "N", "N", "N"], "positions_angstrom": [[-3.293, -0.792, 5.5], [-6.586, -0.792, 5.5], [-6.586, -3.955, 5.5], [-3.293, 2.371, 5.5], [-6.586, 2.371, 5.5], [-9.879, 2.371, 5.5], [-9.879, -0.792, 5.5], [-6.586, 5.534, 5.5], [-4.94, -2.373, 6.255], [-8.233, -2.373, 6.255], [-1.647, 0.79, 6.255], [-4.94, 0.79, 6.255], [-8.233, 0.79, 6.255], [-11.526, 0.79, 6.255], [-4.94, 3.953, 6.255], [-8.233, 3.953, 6.255], [-4.939, -0.791, 7.205], [-8.232, -0.791, 7.205], [-8.232, -3.954, 7.205], [-4.939, 2.372, 7.205], [-8.232, 2.372, 7.205], [-4.939, -3.954, 7.205], [-11.526, -0.791, 7.205], [-1.646, -0.791, 7.205], [-3.293, -2.372, 7.985], [-6.586, -2.372, 7.985], [-6.586, -5.535, 7.985], [-3.293, 0.791, 7.985], [-6.586, 0.791, 7.985], [-9.879, 0.791, 7.985], [-9.879, -2.372, 7.985], [-6.586, 3.954, 7.985], [-4.946, -0.791, 9.822], [-8.237, -0.791, 9.877], [-8.227, -3.946, 9.879], [-4.944, 2.382, 9.873], [-8.227, 2.364, 9.879], [-4.944, -3.964, 9.873], [-11.52, -0.791, 9.881], [-1.635, -0.791, 9.827], [-3.289, -2.388, 10.554], [-6.574, -2.37, 10.647], [-6.598, -5.54, 10.653], [-3.29, 0.806, 10.554], [-6.574, 0.788, 10.647], [-9.878, 0.782, 10.662], [-9.878, -2.364, 10.662], [-6.598, 3.958, 10.653], [-3.286, -0.791, 11.454], [-6.581, -0.791, 11.56], [-6.586, -3.952, 11.59], [-3.293, 2.368, 11.561], [-6.586, 2.37, 11.59], [-9.879, 2.376, 11.561], [-9.878, -0.791, 11.616], [-6.593, 5.535, 11.567], [-4.845, -2.25, 12.368], [-8.162, -2.416, 12.443], [-1.752, 0.687, 12.398], [-4.846, 0.668, 12.368], [-8.163, 0.834, 12.442], [-11.584, 0.852, 12.44], [-4.998, 3.892, 12.44], [-8.338, 4.057, 12.397], [-7.455, -0.789, 14.706], [-5.507, 1.402, 14.774], [-9.809, -2.958, 14.734], [-5.507, -2.98, 14.774], [-3.235, -0.789, 14.677], [-7.503, -4.938, 14.766], [-9.809, 1.38, 14.732], [-7.503, 3.359, 14.766], [-12.047, -0.79, 14.749], [-7.645, 1.283, 14.642], [-5.372, 3.468, 14.641], [-9.812, -0.79, 14.816], [-5.344, -0.789, 14.483], [-3.192, 1.272, 14.54], [-7.645, -2.862, 14.642], [-3.192, -2.851, 14.539], [-1.08, -0.789, 14.537], [-5.372, -5.047, 14.641], [-9.776, -0.789, 16.733], [-7.64, 1.297, 16.774], [-5.368, 3.448, 16.777], [-7.64, -2.876, 16.774], [-5.342, -0.789, 16.727], [-3.205, 1.284, 16.747], [-5.368, -5.026, 16.777], [-3.205, -2.862, 16.747], [-1.087, -0.789, 16.73], [-7.586, -0.789, 16.768], [-5.398, 1.316, 16.787], [-9.792, -2.904, 16.77], [-5.398, -2.895, 16.787], [-3.211, -0.789, 16.735], [-7.604, -5.011, 16.785], [-9.792, 1.326, 16.77], [-7.604, 3.433, 16.785], [-11.998, -0.789, 16.782], [-7.598, -0.789, 18.872], [-5.402, 1.319, 18.872], [-9.793, -2.898, 18.872], [-5.402, -2.898, 18.872], [-3.207, -0.789, 18.872], [-7.598, -5.006, 18.872], [-9.793, 1.319, 18.872], [-7.598, 3.428, 18.872], [-11.989, -0.789, 18.872], [-7.598, 1.319, 18.872], [-5.402, 3.428, 18.872], [-9.793, -0.789, 18.872], [-5.402, -0.789, 18.872], [-3.207, 1.319, 18.872], [-7.598, -2.898, 18.872], [-3.207, -2.898, 18.872], [-1.012, -0.789, 18.872], [-5.402, -5.006, 18.872], [-9.793, -0.789, 20.985], [-7.598, 1.319, 20.985], [-5.402, 3.428, 20.985], [-7.598, -2.898, 20.985], [-5.402, -0.789, 20.985], [-3.207, 1.319, 20.985], [-5.402, -5.006, 20.985], [-3.207, -2.898, 20.985], [-1.012, -0.789, 20.985], [-7.598, -0.789, 20.985], [-5.402, 1.319, 20.985], [-9.793, -2.898, 20.985], [-5.402, -2.898, 20.985], [-3.207, -0.789, 20.985], [-7.598, -5.006, 20.985], [-9.793, 1.319, 20.985], [-7.598, 3.428, 20.985], [-11.989, -0.789, 20.985]]}, "run_times": ["search of a film's placings with PET-MAD (136 atoms): 54 s on 16 vCPUs (Intel Xeon).", "r²SCAN+rVV10 relaxation of a slab, 5 runs (64 to 136 atoms): 58 to 309 s each on 16 vCPUs (Intel Xeon)."]}